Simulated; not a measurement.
{"formula": "Cd4BeSe5", "space_group": "I-4", "property": "point defect", "of": {"defect": "Cd vacancy"}, "method": {"name": "r²SCAN+rVV10 supercell at one k-point, searched from several starting structures in PBEsol, corrected for its size, and set against HSE06's band edges", "program": "VASP 6.6.1, with our DFT code for the band edges and the permittivity, and pydefect 0.10.1 for the correction", "known_error": "This sort of defect wasn't checked systematically, but donors' levels deeper than 0.1 eV were 0.4 eV from measured ones on average, and anion vacancies' 0.6 eV, and localised holes were up to 0.8 eV too deep; formation energies were 0.5 eV off for Schottky and Frenkel pairs, nearly all in halides, and a like calculation of neutral oxygen vacancies was 0.8 eV off."}, "notes": ["Charges from +4 to −2 were calculated, in a supercell of 50 atoms whose images lie 11.0 Å apart. There, at one mean-value k-point, away from Γ, VASP relaxed 42 defect structures with PBEsol, and then, with r²SCAN+rVV10, the best at each charge that the defect held. A relaxation stops, often at its first step in the second functional, once it is predicted to gain under 4 meV more in the first or 8 meV in the second, and that gain is counted. One that runs out of steps may have up to 50 meV left. The size correction (after Kumagai and Oba) uses a static permittivity of 9.7 to 9.8 by axis.", "At a charge of 0 or above, the vacancy's holes can bond the anions around it in many ways. So further starting structures brought those anions together, or moved one towards the empty site. The most promising new structures, if any, were also relaxed in r²SCAN+rVV10, and count where it finds them clearly lower. A still lower one isn't ruled out.", "The remaining notes are on the crystal's structure and ground state.", "The gap in r²SCAN+rVV10 is typically 20 to 30% too narrow, by our tests."], "caution": "Some of these results are doubtful; see the notes after them.", "structure": {"cell": {"a": 9.291, "c": 5.929}, "sites": [["Cd", "8g", 0.1036, 0.2903, 0.4995], ["Be", "2a", 0, 0, 0], ["Se", "2c", 0, 0.5, 0.25], ["Se", "8g", 0.085, 0.8198, 0.7844]], "relaxed_in": "r²SCAN+rVV10", "starting_structure": "a calculated one, made by putting other elements into a structure from the Materials Project or the Crystallography Open Database and relaxing it with the learned potential PET-OMat"}, "values": {"host_band_gap_eV": 1.97, "stable_charges": [2, 0, -1, -2], "further_charges_may_be_stable": true, "transition_levels": [{"charges": "+2/0", "above_valence_band_eV": 0.32, "below_conduction_band_eV": 1.65}, {"charges": "0/-1", "above_valence_band_eV": null, "below_conduction_band_eV": null}, {"charges": "-1/-2", "above_valence_band_eV": 0.99, "below_conduction_band_eV": 0.98, "kind": "hole localised at the defect"}], "formation_energy_with_fermi_level_at_valence_band_top_eV": {"+2": 1.49, "0": 2.12, "-1": 2.55, "-2": 3.54}, "formation_energy_with_fermi_level_in_mid_gap_eV": 1.56, "growth_for_these_energies": {"favours_the_defect": "most", "chemical_potentials_from_elements_at_0_K_eV": {"Cd": -1.45}, "in_equilibrium_with": ["the phases into which the crystal would decompose, in its place", "elemental Se", "solid CdSe from the Materials Project"]}, "opposite_growth": {"chemical_potentials_from_elements_at_0_K_eV": {"Cd": 0.0}, "in_equilibrium_with": ["the phases into which the crystal would decompose, in its place", "elemental Cd"], "adds_to_formation_energy_eV": 1.45}, "unpaired_electrons": {"+2": 0, "0": 0, "-1": 1, "-2": 0}, "capture_of_a_carrier": {"charge_before": -1, "captures": "electron", "zero_phonon_line_eV": 0.98, "relaxation_energy_eV": 0.52, "mean_phonon_energy_meV": 26, "huang_rhys_factor": 20.3, "classical_barrier_to_nonradiative_capture_eV": 0.1, "emission_peak_if_radiative_eV": 0.46, "emission_width_at_300_K_eV": 0.4}}, "ground_state": {"method": "r²SCAN+rVV10", "program": "our DFT code", "energy_above_hull_meV_per_atom": 15, "magnetic_order": "none"}, "notes_on_the_results": {"notes": ["Aligned by the mean electrostatic potential, HSE06's valence-band top lies 0.28 eV below r²SCAN+rVV10's, and its conduction-band bottom 0.22 eV above r²SCAN+rVV10's, whose gap is 1.47 eV with the supercell's settings. Unless it is said below, a deep level stays put while those edges move, so its depth changes by that edge's shift.", "The level (+2/0) takes more than one electron at once, and there the charge +1 lies at most 0.32 eV higher (which is what a free hole adds to the charge of 0), so the size of any negative U isn't known. The level (0/−1) isn't settled, since if the localised hole comes out too deep, it comes out too near the valence band. The crossing (0/−2) doesn't depend on that, and lies 0.71 eV above the valence-band top. At the level (−1/−2) the hole is localised on a single Se (one with 1 Be and 2 Cd neighbours). Its energy is taken from the orbital that it empties, in the distorted cell with that orbital filled, since r²SCAN would spread it out, and moves with the valence-band top from r²SCAN to HSE06.", "At a charge of −2, its 4 nearest Se (at first 2.64 Å away) move about 0.2 Å inwards. At a charge of 0, one Se atom nearby moves 1.2 Å towards the site, and then has 1 Se at 2.42 Å and 2 Cd at 2.73 Å. At a charge of +2, one Se atom nearby moves 3.1 Å, into the empty site, and then has 3 Se at 2.52 to 2.74 Å. At a charge of −1 the defect has the localised hole. 63% of its orbital is on one Se, with 11% on another Se nearby. The first Se's bond to Be, of 2.20 Å, lengthens by 0.06 Å, and its 2 bonds to Cd, of 2.59 Å, lengthen by 0.08 Å. The Se moves 0.41 Å relative to those neighbours.", "These energies put the crystal 15 meV per atom above its competing phases of other formulas, which is within the functional's error, so it is taken as level with them, which narrows the chemical potentials' range or fixes them.", "At a charge of −1 the defect can capture an electron from the conduction-band bottom, which frees 0.98 eV. The atoms then move, by 5.8 amu^½ Å in mass-weighted distance, and give 0.52 eV to phonons, so the emission peaks at 0.46 eV. Of that relaxation, 0.11 eV is the correction for the cell's size, mostly for the ions' polarisation beyond it. The motion and its forces are only those within the cell. By the forces that set off that motion, the phonons' mean energy is 26 meV, and so the Huang–Rhys factor is 20. That makes the band 0.27 eV wide at half its height in the cold, and 0.40 eV at 300 K. The two states' parabolas cross 0.10 eV up, which is the classical barrier to capture without light. Any error in HSE06's gap passes into these energies. Stiff modes rule the phonons' mean energy, so the Huang–Rhys factor is a lower bound. In our tests in GaN, this method's emission peaks were 0.15 to 0.9 eV too low.", "These numbers aren't settled, and are only for information. Counted from the valence-band top, the runs put the level (0/−1) at 0.43 eV.", "With the Fermi level less than 0.20 eV below the conduction-band bottom its energy is below zero, so it would form until it had pushed the Fermi level back.", "The charge −1 is stable by only 0.28 eV, which is within this method's error, so it may not be stable at all. At a charge of +2 it has in effect become Se on Cd's site beside a vacancy of Se. No barrier to that change was calculated, so a plain vacancy may persist, with other levels. Only the nearest neighbours are listed, so longer bonds may be left out."]}, "run_times": {"this_property": ["Our DFT code, r²SCAN single point, 2 runs (10 atoms): 8 s (32 k-points) and 23 s (160 k-points) on 4 vCPUs (AMD EPYC).", "Our DFT code, r²SCAN single point with band energies, 2 runs (10 atoms, 32 k-points): 9 s (bands at 3 k-points) and 19 s (bands at 42 k-points) on 4 vCPUs (AMD EPYC).", "Our DFT code, HSE06 single point (10 atoms, 45 k-points): 55 s on 16 vCPUs (AMD EPYC).", "Our DFT code, r²SCAN single point with band energies (10 atoms, 5×5×5 k-mesh, bands at 4 k-points): 18 s on 4 vCPUs (AMD EPYC).", "Our DFT code, r²SCAN DFPT Γ-point phonons, permittivity and Born charges with their ground state (10 atoms, 81 k-points, 192-point k-mesh for the density and further k-points of its own for the field's response): 1.8 min on 16 vCPUs (AMD EPYC).", "pydefect, finite-size charge corrections, 44 runs: 2 to 6 s each on 4 vCPUs, summing to 1.7 min.", "Its runs, timed or not, include those on the perfect crystal, and any on an element, but not those behind its hull of competing phases."]}}